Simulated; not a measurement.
{"property": "XPS core-level shifts at a defect", "host": "bulk 2H-WS₂", "formula": "WS2", "space_group": "P6_3/mmc", "defect": "a vacancy of S", "symbol": "v_S(0)", "charge": 0, "series": ["Core-level shifts of the host's atoms around native defects in bulk 2H-WS₂"], "method": "Every value is calculated by DFT, and not measured, in the plane-wave PAW program VASP 6.6.1. The cell has 120 sites, on the measured lattice (Schutte et al., Journal of Solid State Chemistry, 1987, doi:10.1016/0022-4596(87)90057-0), with one mean-value k-point, a cutoff of 320 eV and the PAW files S_GW and W_sv. The start is the lowest state of this charge in an earlier search of many sites, shapes and spins, in r²SCAN and HSE06. Its relaxation is in the meta-GGA r²SCAN, as a closed shell. That state's bonds, charges and core levels are used to choose at most three atoms, within 5.5 Å of the defect. On that structure, r²SCAN, the screened hybrid HSE06 and the GGA PBEsol give each one's binding energy as the difference of two total energies (ΔSCF), without and with a whole core hole. Its electron leaves the cell, the valence electrons relax, and the atoms and the other core electrons are held. The hole has no spin, and there is no spin–orbit coupling. Such an energy holds a constant of the PAW file, so only its shift is given, from a reference in the same supercell. Our own code aligns each cell with the perfect one by its far atoms' core levels, and takes out the potential of a charged defect's images, as Kumagai and Oba's point charges (Phys. Rev. B 89, 195205) in the crystal's calculated static permittivity. Bader charges are from critic2, with the smooth valence density summed in the whole density's basins, so they can differ from all-electron ones. The warm-ups start from neutral atoms' density, which in a charged cell draws a harmless warning from VASP's mixer (BRMIX).", "definitions": "A positive shift is to a higher binding energy. It's that between two peaks of one sample, with one Fermi level, in the limit of few defects. A defect that moves the Fermi level also moves all the peaks together, which isn't counted. A charged defect's own potential is counted, with no screening by free carriers or by a nearby defect of the other sign. The initial-state part is from the Kohn–Sham core level in the ground state, and the screening part is the rest, which is negative where the electrons screen the hole better than at the reference. The final state is the one that an SCF with a closed shell reached, and there are no satellites, widths or intensities. Few atoms lie beside a dilute defect, so a shift doesn't show that its peak could be seen. A small v is a vacancy.", "lab_check": "This method missed its lab check, whose mark was a mean miss of 25%. On 36 shifts of a host's atom with one or two known bonds changed, r²SCAN's mean miss was 0.63 eV, or 56% of the measured shifts' mean size (59% in HSE06 and 52% in PBEsol). Of the 34 that were measured at 0.3 eV or more, it gave 33 the right sign and 1 almost no shift, but it gave the smaller shift of Si–H in silicon the wrong sign. All are lines of O, C, Si, Ge or As, so no metal's line was checked, and none was measured at a lone defect in a bulk crystal. They are of the same bond at a surface, at an interface or in a film, where its strain, screening and charge differ. Our shift was too large in 13 of the 14 where our defect was charged (mostly O–H), and too small in 15 of the 22 where it was neutral. On 6 shifts between two forms of a guest, mostly in heavily doped or implanted samples, r²SCAN's mean miss was 2.55 eV (89%), with every sign right. Most of that miss is from two shifts in SiO₂ between forms of opposite charge, which it made about 2.5 times too large.", "known_error": "In our tests in r²SCAN, a cell about twice as large moved 35 shifts at 16 charged defects by a mean 0.02 eV (1.5% of their mean size) and at most 0.08, and 12 shifts at 6 neutral ones by a mean 0.04 eV (6%) and at most 0.15, at a deep defect in silicon. A cutoff of 600 eV with harder PAW files for the light elements moved 20 shifts by a mean 0.01 eV (0.7%). Like atoms' core levels in the perfect cells differ by up to 0.04 eV, and mostly by under 0.01, so a shift of under 0.1 eV means little. Searching 61 defects again, with three times the random moves, found a lower state at 7 of their 183 stable charges (4%).", "notes": ["Any electrons in the empty site are counted in its neighbours' Bader charges, and can be shared out unevenly among like atoms, so only their sum is reliable.", "In our tests on a few gas molecules, the frozen core of this PAW file for S made S 2p shifts about 6% larger than all-electron ΔSCF's in PySCF."], "lines": [{"line": "W 4f", "atom": "W1", "which": "the W whose bonds the defect changes most, or one of several such, which is on or near a site of its own, 2.4 Å from the nearest part of the defect", "neighbours_in_r²SCAN": "5 S at 2.37 to 2.40 Å", "Bader_charge_in_r²SCAN_e": 1.15, "against": "the line of W in the perfect crystal", "shift_eV": {"r²SCAN": -0.09, "HSE06": -0.07, "PBEsol": -0.09}, "agreement_between_methods": "The three methods agree that it's within 0.1 eV of zero. They span 0.02 eV.", "parts_in_r²SCAN_eV": {"initial_state": -0.02, "screening": -0.07}, "alignment_and_images_included_in_r²SCAN_eV": -0.09, "reference_sites_in_r²SCAN": [{"neighbours": "6 S at 2.40 Å", "Bader_charge_e": 1.36}]}, {"line": "S 2p", "atom": "S10", "which": "of the S at and around the defect, the one with the largest initial-state shift, which is on or near a site of its own, 3.2 Å from the nearest part of the defect", "neighbours_in_r²SCAN": "3 W at 2.37 Å", "Bader_charge_in_r²SCAN_e": -0.69, "against": "the line of S in the perfect crystal", "shift_eV": {"r²SCAN": -0.08, "HSE06": -0.08, "PBEsol": -0.09}, "agreement_between_methods": "The three methods agree that it's within 0.1 eV of zero. They span 0.01 eV.", "parts_in_r²SCAN_eV": {"initial_state": -0.11, "screening": 0.03}, "alignment_and_images_included_in_r²SCAN_eV": -0.09, "reference_sites_in_r²SCAN": [{"neighbours": "3 W at 2.40 Å", "Bader_charge_e": -0.68}]}], "structure_in_r²SCAN": {"shape": "A 3-fold site of S is empty.", "largest_force_eV_per_Å": 0.02, "triplet_above_the_closed_shell_at_this_structure_and_k_point_eV": 1.03, "nearest_and_most_shifted_atoms": {"columns": "atom, x, y and z (Å from the defect's middle), Bader charge (e), and initial-state shift (eV; S 2p and W 4f) from its own site in the perfect crystal, or for one of the defect's own atoms from its reference", "rows": ["W1 1.503 0.872 -1.614 +1.15 -0.02", "W2 -0.004 -1.742 -1.610 +1.16 -0.01", "W3 -1.515 0.874 -1.611 +1.18 -0.01", "S4 3.063 -0.001 -0.013 -0.70 +0.01", "S5 1.527 2.659 -0.014 -0.69 +0.01", "S6 -1.538 -2.654 -0.008 -0.69 +0.01", "S7 1.533 -2.658 -0.010 -0.70 +0.01", "S8 -3.072 0.001 -0.009 -0.70 +0.01", "S9 -1.539 2.663 -0.011 -0.70 +0.01", "S10 -0.007 -0.001 -3.220 -0.69 -0.11", "S11 1.573 0.908 3.028 -0.68 -0.01", "S12 -1.571 0.907 3.031 -0.68 -0.01", "S13 0.001 -1.816 3.030 -0.68 -0.01", "W14 3.121 -1.806 -1.575 +1.35 +0.03", "W15 -3.131 -1.804 -1.570 +1.35 +0.03", "W16 -0.007 3.612 -1.576 +1.35 +0.03", "S17 3.130 0.019 -3.142 -0.66 +0.08", "S18 1.546 -2.729 -3.139 -0.66 +0.08", "S19 1.577 2.707 -3.143 -0.66 +0.08", "S20 -1.557 -2.726 -3.137 -0.66 +0.08", "S21 -3.143 0.019 -3.138 -0.66 +0.08", "S22 -1.595 2.709 -3.140 -0.66 +0.08"]}, "primitive_cell_Å": ["3.1530 0.0000 0.0000", "-1.5765 2.7306 0.0000", "0.0000 0.0000 12.3230"], "supercell_matrix": [[0, -4, 0], [1, 0, 1], [-5, -3, 0]], "nearest_image_Å": 12.6}, "run_times": ["r²SCAN relaxation in VASP, with core levels and a triplet's single point (119 atoms): 473 s on 16 vCPUs (AMD EPYC).", "r²SCAN relaxation of the perfect cell in VASP, with core levels (120 atoms): 368 s on 16 vCPUs (AMD EPYC).", "r²SCAN single point in VASP, and its Bader charges in critic2, 2 runs (119 to 120 atoms): 146 to 158 s each on 16 vCPUs (AMD EPYC).", "r²SCAN single points without a core hole and with each, in VASP, from a semilocal warm-up, 3 runs (119 to 120 atoms): 343 to 1,083 s each on 16 vCPUs (AMD EPYC, Intel Xeon).", "HSE06 single point without a core hole, in VASP, from a semilocal warm-up, 2 runs (119 to 120 atoms): 841 to 1,452 s each on 16 vCPUs (AMD EPYC).", "HSE06 single point with a core hole, in VASP, from a semilocal warm-up, 4 runs (119 to 120 atoms): 912 to 1,460 s each on 16 vCPUs (AMD EPYC, Intel Xeon).", "PBEsol single points without a core hole and with each, in VASP, from a semilocal warm-up, 3 runs (119 to 120 atoms): 160 to 298 s each on 16 vCPUs (AMD EPYC, Intel Xeon).", "PBEsol single point without a core hole, in VASP, from a semilocal warm-up (120 atoms): 90 s on 16 vCPUs (Intel Xeon)."]}